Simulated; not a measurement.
{"material": "amorphous Hf₇₂Al₁₇Zr₁₁ oxide", "family": "amorphous high-κ oxides", "design": {"base": "Hf", "second": "Zr", "second_percent": 11, "third": "Al", "third_percent": 17, "fourth": null, "fourth_percent": 0, "nitrogen": 0}, "nominal_atomic_percent": {"Al": 5.83, "Hf": 24.7, "O": 65.69, "Zr": 3.77}, "method": "The learned potential PET-MAD-S 1.6 cooled 6 melts of about 102 atoms (starting temperature 4200 to 4500 K) at 93 to 300 K/ps, with its pressure corrected to DFT's, to 45% of their starting temperature, and then to 300 K in a few ps. r²SCAN+rVV10 then relaxed each glass's atoms and volume at 0 K. Springs kept the hot anions from pairing. So fast a quench leaves more disorder than a real glass has, and the composition may really crystallise or unmix. VASP then calculated the cells in r²SCAN+rVV10 at one k-point, without spin. A cell counts as relaxed if no force is over 0.15 eV/Å. A learned potential proposes how the ions follow a strain or a field, and directions in which it slides are pinned. That can leave one cell's modulus a fifth too high. The moduli are Voigt's averages, an upper bound. Neighbours are counted within 1.32 times the cation's usual distance to its three nearest anions, and their means are over the cations. The mean bond length averages each kind of bond's median. The formation energy is from the elements' crystals and molecules, whose runs had their own cutoff and k-meshes, with no correction. The electrons' responses are plain r²SCAN's. The spectrum is of independent electrons on a finer mesh, with the empty bands raised by HSE06's shift. Tauc's line is fitted where α is 30,000 to 200,000 per cm, and no gap is given where it ends well below the cells' lowest transitions. The index is at 633 nm, from ε∞ in a finite field, with that spectrum's dispersion.", "check_against_measurements": {"summary": "Against measurements on dense films and bulk glasses of oxides and oxynitrides, this method's mean error, and its root-mean-square error in a change, were: density 1% low and 5% (45 cases); Young's modulus 18% low and 21% (29 cases); index 1% high and 3% (34 cases); dielectric constant κ 3% low and 37% (76 cases); Tauc gap 13% low and 23% (31 cases, and 1 with no value). Over amorphous materials of all sorts, they were 1% high and 2% for 50 bond lengths, and 1% high and 13% for 53 coordination numbers. No formation energy or thermal conductivity was compared.", "properties": {"density": {"bar": "met", "least_change_taken_as_resolved": "12%"}, "Young's modulus": {"bar": "missed, with an error in a change of 21% (23% among films), against a bar of 11% and 64% for predicting no change", "least_change_taken_as_resolved": "26%"}, "refractive index": {"bar": "missed, with an error in a change of 4.1% among films, against a bar of 3.5% and 19% for predicting no change", "least_change_taken_as_resolved": "7%"}, "dielectric constant κ": {"bar": "missed, with an error in a change of 37% (45% among films), against a bar of 15% and 90% for predicting no change", "least_change_taken_as_resolved": "57%"}, "Tauc gap": {"bar": "missed, with an error in a change of 23%, against a bar of 9% and 39% for predicting no change", "least_change_taken_as_resolved": "26%"}, "mean bond length": {"bar": "missed, with an error in a change of 2.7% among films, against a bar of 2% and 22% for predicting no change", "least_change_taken_as_resolved": "4%"}, "mean coordination number": {"bar": "missed, with an error in a change of 13% (15% among films), against a bar of 10% and 69% for predicting no change", "least_change_taken_as_resolved": "17%"}}}, "density_g_per_cm3": {"mean": 8.329, "standard_error": 0.028, "cells": 6}, "youngs_modulus_gpa": {"mean": 163.073, "standard_error": 4.647, "cells": 6}, "refractive_index": {"mean": 2.068, "standard_error": 0.004, "cells": 4}, "static_dielectric_constant": {"mean": 18.981, "standard_error": 0.579, "cells": 4}, "tauc_gap_ev": {"mean": 5.417, "standard_error": 0.049, "cells": 4}, "mean_coordination": {"mean": 6.244, "standard_error": 0.027, "cells": 6}, "mean_bond_length_angstrom": {"mean": 2.077, "standard_error": 0.003, "cells": 6}, "formation_energy_ev_per_atom": {"mean": -3.645, "standard_error": 0.005, "cells": 6}, "reuss_lower_bound_on_youngs_modulus_gpa": 144.528, "neighbours": {"Al": {"O": {"number": 4.889, "median_distance_angstrom": 1.835}}, "Hf": {"O": {"number": 6.52, "median_distance_angstrom": 2.113}}, "O": {"Al": {"number": 0.44, "median_distance_angstrom": 1.835}, "Hf": {"number": 2.445, "median_distance_angstrom": 2.113}, "Zr": {"number": 0.378, "median_distance_angstrom": 2.132}}, "Zr": {"O": {"number": 6.565, "median_distance_angstrom": 2.132}}}, "spectrum": {"note": "Near and below the gap it includes the defect states that so fast a quench leaves.", "photon_energy_ev": [4.4, 4.9, 5.4, 5.9, 6.4, 6.9, 7.4, 7.9, 8.4], "epsilon_2": [0.0, 0.0, 0.035, 0.312, 1.12, 2.413, 3.709, 4.718, 5.202]}, "notes_on_the_results": {"remarks": ["1 of the 6 melts showed Bragg peaks at first, and ended amorphous only when cooled again, faster.", "HSE06's highest filled and lowest empty levels at Γ, which may be a defect's, lie 5.07, 5.29, 5.22, 5.50 eV apart in the cells. It puts the six levels on each side of the gap 1.13 eV further apart, on average, than r²SCAN does.", "Tauc's line is fitted to the cells' mean r²SCAN spectrum of independent electrons, raised by that much, where α is 30,000 to 200,000 cm⁻¹. α first reaches 10,000 cm⁻¹ at 5.60 eV and 100,000 cm⁻¹ at 6.30 eV.", "The cells' own indices are 2.066, 2.062, 2.064, 2.080, and those cells' mean density is 8.358 g/cm³."]}, "run_times": ["melt and quench on the learned potential PET-MAD-S 1.6 (with VASP's single points, to correct its pressure), 6 runs (99 to 102 atoms): 5,128 to 9,338 s each on 4 vCPUs (AMD EPYC, Intel Xeon).", "r²SCAN+rVV10 relaxation in VASP, 6 runs (99 to 102 atoms): 317 to 631 s each on 16 vCPUs (AMD EPYC, Intel Xeon).", "r²SCAN response to a field in VASP, 4 runs (99 to 102 atoms): 836 to 2,712 s each on 16 vCPUs (AMD EPYC, Intel Xeon).", "r²SCAN+rVV10 force constants in VASP, 4 runs (99 to 102 atoms): 534 to 753 s each on 16 vCPUs (AMD EPYC, Intel Xeon).", "r²SCAN+rVV10 elastic constants in VASP, 6 runs (99 to 102 atoms): 989 to 1,462 s each on 16 vCPUs (AMD EPYC).", "HSE06 levels in VASP, 4 runs (99 to 102 atoms): 251 to 287 s each on 16 vCPUs (AMD EPYC, Intel Xeon).", "r²SCAN optical spectrum in VASP, 4 runs (99 to 102 atoms): 647 to 1,034 s each on 16 vCPUs (AMD EPYC)."]}